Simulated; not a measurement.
{"material": "amorphous Hf₆₄Lu₃₆ oxide", "nominal_atomic_percent": {"Hf": 22.7, "Lu": 12.77, "O": 64.54}, "how_its_cells_were_made": "The learned potential PET-MAD-S 1.6 cooled 6 melts of about 100 atoms (starting temperature 4300 to 4500 K) at 97 to 280 K/ps, with its pressure corrected to DFT's, to 45% of their starting temperature, and then to 300 K in a few ps. VASP, in r²SCAN+rVV10 without spin, then relaxed each glass's atoms and volume at 0 K. Springs kept the hot anions from pairing. So fast a quench leaves more disorder than a real glass has, and the composition may really crystallise or unmix.", "cells": 6, "density": {"method": "The volume that VASP's r²SCAN+rVV10 gave after the learned potential's quench.", "known_error": "It was 4% from the measured density (root mean square) in 45 oxide glasses and dense films.", "g_per_cm3": 9.46}, "thermal_conductivity": {"method": "Calculated by the harmonic theory of Allen and Feldman, in r²SCAN+rVV10 without spin, by our plane-wave PAW DFT code. That relaxed each cell's atoms again at its volume, to 0.003 eV/Å, and found its force constants by perturbation theory, at 500 eV and Γ. They were interpolated to 4×4×4 wavevectors, with the long-ranged forces of the Born charges. A mode's diffusivity sums its couplings to the others by the heat flux, and we gave that sum's delta function a Gaussian's standard deviation of 1 to 1.2 meV, which is four spacings of the lower half of the modes. The modes have Bose–Einstein statistics, and the structure is frozen at every temperature. Anharmonicity, the long free paths of sound waves, any electrons' heat and a film's interfaces are left out.", "known_error": "It usually reads low, and it failed its check on films. For about 55 bulk oxide glasses at room temperature, it gave a median 0.8 of the measured value, and 0.65 to 1.1 for eight in ten. About a quarter of those were measured as diffusivities, which we multiplied by our own heat capacities. For 19 oxide and nitride films the median was 0.8 too, but that range was 0.5 to 1.6, and it predicted the changes between one laboratory's films no better than assuming none. In–Zn and In–Ga–Zn oxides read 0.45 to 0.75, and no oxide of Hf or Zr could be checked. Other temperatures are nearly unchecked, and the cold values can be much lower still, as Si₃N₄'s was at 100 K.", "numerical_tests": "In tests on three to fourteen oxide cells each, other k-points, a higher cutoff or HSE06 moved the value at 300 K by under 2%. Twice the atoms moved Al₂O₃'s by 2%, and SiO₂'s by −1 ± 8%. VASP's force constants, with our own sum, agreed within 3% in two cells.", "cautions": ["Some of these results are doubtful; see the notes after them."], "at_300_k_w_per_m_k": 0.801, "its_standard_error_over_the_cells": 0.03, "by_cell_at_300_k_w_per_m_k": {"1": 0.919, "2": 0.708, "3": 0.779, "4": 0.832, "5": 0.783, "6": 0.784}, "thermal_diffusivity_at_300_k_mm2_per_s": 0.32, "by_temperature_w_per_m_k": {"100 K": 0.404, "150 K": 0.551, "200 K": 0.663, "250 K": 0.744, "300 K": 0.801, "400 K": 0.872, "500 K": 0.911, "600 K": 0.934}, "notes_on_the_results": {"cautions": ["In cell 4, the Bragg reflections are near or over our limit for a glass, so there may be some crystalline order.", "In cell 1, some interpolated modes away from Γ are imaginary, and are left out."]}}, "minimum_thermal_conductivity": {"method": "Cahill and Pohl's formula, for comparison, with the speeds of sound from Voigt's averages of VASP's r²SCAN+rVV10 elastic constants. For those a learned potential proposed how the ions follow a strain.", "known_error": "For about 75 oxides and nitrides, the value at 300 K was a median 1.0 times the measured one, and 0.7 to 1.6 for eight in ten. Such cells' Young's moduli average about a fifth under the measured ones, so the speeds are probably a tenth low.", "longitudinal_and_transverse_speeds_km_per_s": [4.5, 2.37], "at_300_k_w_per_m_k": 0.86, "at_high_temperature_w_per_m_k": 0.94}, "thermodynamics": {"method": "Our harmonic sums over the same r²SCAN+rVV10 modes of our DFT code, at constant volume.", "known_error": "They weren't checked against measurements. They leave out anharmonicity, expansion, the glass transition and the configurational entropy.", "heat_capacity_j_per_g_k": {"100 K": 0.117, "150 K": 0.17, "200 K": 0.212, "250 K": 0.242, "300 K": 0.264, "400 K": 0.292, "500 K": 0.308, "600 K": 0.317}, "vibrational_entropy_at_300_k_j_per_k_and_mole_of_atoms": 21.6, "zero_point_energy_mev_per_atom": 64.1}, "vibrations": {"method": "Our sums over the same harmonic r²SCAN+rVV10 modes and Allen–Feldman diffusivities of our DFT code, with the cells pooled. A participation ratio is 1 where all atoms share a mode's energy equally.", "known_error": "They weren't checked against measurements. In four cells of various glasses, VASP's wavenumbers agreed within about 5 cm⁻¹ (root mean square). So small a cell describes the lowest band poorly, and overstates a localised mode's participation ratio.", "columns": ["per cent of the modes", "their mean diffusivity in mm²/s", "per cent of the conductivity at 300 K", "their mean participation ratio at Γ", "per cent of the infrared intensity at Γ, by the Born charges of every cell"], "by_wavenumber_per_cm": {"0 to 50": [2.3, 0.723, 6.8, 0.16, 0.2], "50 to 100": [9.5, 0.42, 15.9, 0.24, 0.7], "100 to 150": [11.5, 0.361, 16.2, 0.26, 1.7], "150 to 200": [9.5, 0.301, 11.0, 0.31, 3.4], "200 to 250": [7.3, 0.213, 5.7, 0.32, 6.8], "250 to 300": [6.3, 0.254, 5.6, 0.32, 11.8], "300 to 350": [6.6, 0.293, 6.4, 0.31, 18.1], "350 to 400": [7.1, 0.322, 7.1, 0.32, 15.9], "400 to 450": [7.1, 0.318, 6.5, 0.33, 12.6], "450 to 500": [7.1, 0.3, 5.7, 0.31, 9.2], "500 to 550": [6.6, 0.271, 4.4, 0.29, 6.5], "550 to 600": [5.8, 0.282, 3.6, 0.28, 5.1], "600 to 650": [3.9, 0.288, 2.2, 0.27, 3.3], "650 to 700": [3.7, 0.257, 1.7, 0.25, 1.7], "700 to 750": [3.3, 0.177, 0.9, 0.18, 1.4], "750 to 800": [1.9, 0.102, 0.3, 0.1, 1.1], "800 to 850": [0.5, 0.048, 0.0, 0.05, 0.4], "850 to 900": [0.1, 0.029, 0.0, 0.02, 0.1]}}, "dielectric_response": {"method": "Perturbation theory in r²SCAN+rVV10 by our DFT code, on a shifted 2×2×2 mesh, with the ions' part from the harmonic modes at Γ. One soft mode can dominate that part in a cell, so these are medians over every cell.", "known_error": "These weren't themselves checked against measurements. In 356 oxide cells both constants were a median 2% above those of a method in VASP, whose static constant erred by about 25% against measured oxides. That one was 1.6 to 1.8 times too high for five of nine films with much La or Zr, and only 0.4 to 0.6 of the four highest measured constants, those of Nb₂O₅, SrTa₂O₆, LaLuO₃ and a bismuth borate.", "electronic_dielectric_constant": 4.21, "static_dielectric_constant": 19.4, "mean_born_charges_e": {"Hf": 4.85, "Lu": 3.76, "O": -2.45}}, "notes_on_the_results": {"remarks": ["1 of the 6 melts showed Bragg peaks at first, and ended amorphous only when cooled again, faster."]}, "run_times": ["r²SCAN+rVV10 relaxation, perturbation theory with a field and Allen–Feldman sums in our DFT code, 6 runs (96 to 104 atoms): 814 to 1,046 s each on 16 vCPUs (AMD EPYC)."]}